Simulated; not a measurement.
{"material": "amorphous Hf₂Si₂O₅N₂", "defect": "interstitial B", "method": "These results are calculated by density functional theory, in the hybrid HSE06 unless a key names another functional. The film is modelled by 6 periodic cells, with no surface, which were chosen from 12 for a low energy, a wide gap and few dangling bonds. First the learned potential PET-MAD-S 1.6 quenched them from the melt at about 70 K/ps, with springs to keep hot anions from pairing. r²SCAN then aged each by keeping whichever of over 100 local disturbances lowered it, and r²SCAN+rVV10 relaxed it to zero stress. Plain r²SCAN then relaxed its atoms once more. Each site is a random hollow of a cell. The film only relaxes about the defect, and isn't melted or annealed with it, so an impurity that was there during growth may be bonded otherwise. The search can move the defect by a bond or more, and to another place at each charge. Our plane-wave PAW DFT code relaxed each charge at fixed volume and spin, first in r²SCAN (500 eV) from distorted starts and from the neighbouring charges' structures, and then in HSE06 (450 eV) from the best of those, at Γ. Spin–orbit coupling and zero-point motion are left out. Charged cells have Kumagai and Oba's correction, and vertical levels that of Gake et al., both in our own code, with the film's dielectric constants from perturbation theory in r²SCAN, at Γ in one to three of its cells.", "known_error": "In our tests, mostly on vacancies, H and main-group guests in oxides and nitrides, a site's thermodynamic level in HSE06 moved by 0.05 eV in VASP at the same structures (root mean square), by 0.2 in a cell four times as large, and by 0.2 with 60% more starts, which moved a mean of six sites by 0.1. Most hardly moved, and a few by 1 eV or more. Those starts moved HSE06's vertical levels by 0.4 eV, and formation energies in both HSE06 and r²SCAN by 0.2, apart from two sites in Si₃N₄. Where we compared them, HSE06's gaps of such cells lay from about 1.5 eV under measured ones (SiO₂ and AlN) to about 1 over (Nb₂O₅), so whether a level near an edge is in a real film's gap isn't settled.", "check_against_measurements": "We found no measured level of an identified defect in an amorphous nitride. In HSE06, eleven vertical levels in amorphous oxides were 0.9 eV from measured absorption, photoemission and detrapping energies (root mean square), which misses our bar of 0.6, though an absorption also has the attraction that these leave out. The error in a change was 1.2 eV, against 2.1 for predicting none. HSE06's thermodynamic levels in two silicate glasses failed against redox potentials in melts: under 80% of pairs were in order, and changes were worse than predicting none. A melt compensates each charge and these cells don't, and the errors follow the defect's charge, by about 1 eV for each unit.", "definitions": "A level is the Fermi level at which two relaxed charges are equal in energy, whatever barrier lies between them. A vertical level keeps the atoms of its first charge, and has no attraction between electron and hole. Each method's edges are its own highest filled and lowest empty levels of the same cell with nothing added. They can be tail states, and they and the film's own traps can lie on the miscoordinated atoms that a fast quench leaves. U is the level at which a charge gains an electron less that at which it loses one. It is given only at sites where every carrier is on or beside the defect, and the spin on the B changes in both steps with no bond between anions made or broken, so its mean needn't be the difference of the mean levels. A carrier counts as spread if under about half of it lies in a sphere of 15 atoms' volume. So small a cell can't hold a shallow, hydrogen-like state. A state with no unpaired electron is spin-restricted. Each method has its own state of each charge, which is the lowest that it found, except that one with a spread carrier has to be 0.7 eV lower to count, and one with a carrier trapped elsewhere 0.5 eV. Charges that weren't tried can be lower, as the film itself can trap further carriers. A bond is any contact within 0.45 Å of the covalent radii's sum that no third atom bridges at over 80°. Formation energies have the Fermi level at the method's own valence edge, and exchange atoms with α-rhombohedral B. They leave out what the glass itself gained, where undoing the defect shows a gain. If the B held all the change, its formal valence would be the charge. An atom's spin or share is that in its Voronoi cell.", "charges_tried": ["+3", "+2", "+1"], "site": "5 of 6", "place_angstrom": [4.67, 6.93, 11.15], "the_host_cells_atoms_by_number_of_bonds_in_r2scan": {"Hf": {"4": 2, "5": 2, "6": 10, "7": 6}, "N": {"3": 11, "4": 8, "5": 1}, "O": {"2": 23, "3": 24, "4": 3}, "Si": {"4": 20}}, "structure_before_relaxing_made_from_the_r2scan_host": {"lattice_angstrom": [[10.618, -0.481, -0.106], [-0.513, 11.614, -0.284], [-0.089, -0.256, 11.61]], "positions_angstrom": {"Hf1": [6.09, 10.87, 4.7], "Hf2": [5.88, 0.7, 11.68], "Hf3": [9.76, 3.67, 6.21], "Hf4": [1.76, 4.45, 9.17], "Hf5": [2.47, 8.96, 8.69], "Hf6": [9.91, 1.91, 2.24], "Hf7": [1.46, 0.13, 4.27], "Hf8": [2.86, 9.08, 4.97], "Hf9": [1.27, 7.53, 0.09], "Hf10": [4.61, 1.4, 3.72], "Hf11": [6.99, 8.47, 8.68], "Hf12": [1.08, 6.0, 3.4], "Hf13": [9.9, 6.25, 8.95], "Hf14": [1.81, 0.58, 9.73], "Hf15": [5.32, -0.4, 8.41], "Hf16": [8.43, -0.03, 9.3], "Hf17": [5.89, 6.72, 4.88], "Hf18": [1.42, 6.44, 6.51], "Hf19": [10.07, 9.62, 10.82], "Hf20": [10.38, 9.17, 7.0], "N21": [6.14, 7.63, 6.65], "N22": [10.36, 0.13, 10.39], "N23": [6.43, 0.44, 9.86], "N24": [4.68, 5.22, 5.79], "N25": [2.71, 1.22, 2.49], "N26": [1.7, 9.86, 3.48], "N27": [3.56, 3.17, 3.98], "N28": [1.33, 4.07, 2.5], "N29": [8.08, 9.82, 10.1], "N30": [0.23, 5.09, 7.69], "N31": [3.77, 3.9, 9.77], "N32": [4.62, 10.05, 6.0], "N33": [8.84, 2.13, 9.4], "N34": [4.44, 7.88, 3.98], "N35": [3.41, 7.6, 6.94], "N36": [6.13, 10.68, 0.53], "N37": [3.26, 1.52, 11.28], "N38": [-0.24, 3.24, 0.46], "N39": [10.15, 5.33, 4.83], "N40": [0.63, 1.97, 3.83], "O41": [10.26, 7.29, 3.1], "O42": [2.8, 5.41, 7.72], "O43": [8.35, 2.83, 2.98], "O44": [2.47, 7.1, 2.05], "O45": [5.02, 6.34, 1.87], "O46": [7.47, 2.22, 0.49], "O47": [5.77, 5.27, 11.04], "O48": [8.82, 7.84, 8.15], "O49": [6.4, 3.51, 9.19], "O50": [4.63, 1.17, 7.47], "O51": [4.69, 9.06, 8.51], "O52": [9.15, 0.14, 1.98], "O53": [9.87, 9.94, 2.9], "O54": [4.3, 8.8, 1.39], "O55": [5.83, 2.0, 2.27], "O56": [2.04, 4.97, 5.07], "O57": [7.78, 6.66, 4.2], "O58": [4.47, 3.91, 0.88], "O59": [8.12, 3.71, 7.21], "O60": [2.02, 1.0, 7.81], "O61": [5.23, 5.86, 8.55], "O62": [1.74, 7.43, 4.76], "O63": [2.45, 8.1, 10.43], "O64": [8.56, 4.93, 9.47], "O65": [5.99, 1.1, 5.02], "O66": [6.79, 4.5, 1.77], "O67": [2.13, 4.4, -0.09], "O68": [7.2, 9.95, 3.24], "O69": [10.13, 1.73, 6.39], "O70": [0.36, 5.96, 1.21], "O71": [8.37, 9.26, 0.91], "O72": [1.72, 9.71, 6.63], "O73": [3.01, 10.9, 9.09], "O74": [3.08, 0.7, 5.34], "O75": [7.27, -1.31, 8.09], "O76": [9.26, 10.97, 7.5], "O77": [0.87, 5.91, 10.16], "O78": [10.39, 10.8, 5.43], "O79": [0.55, 10.12, 9.12], "O80": [3.05, 3.07, 6.58], "O81": [-0.44, 8.03, 10.62], "O82": [4.67, 10.92, 3.02], "O83": [0.99, 2.65, 9.65], "O84": [9.69, 7.99, 5.55], "O85": [0.76, 7.8, 7.92], "O86": [1.76, -0.21, 0.22], "O87": [0.51, 9.14, 1.12], "O88": [6.41, 8.04, 10.59], "O89": [8.33, -0.1, 5.69], "O90": [3.76, 11.34, 0.65], "Si91": [7.13, 2.93, 1.91], "Si92": [9.35, 6.81, 4.5], "Si93": [3.2, 1.47, 6.83], "Si94": [5.55, 5.13, 0.95], "Si95": [10.17, 1.83, 10.39], "Si96": [4.04, 7.54, 2.38], "Si97": [8.38, 10.25, 2.23], "Si98": [0.35, 9.21, 2.73], "Si99": [4.81, 8.63, 6.88], "Si100": [9.75, 0.18, 6.35], "Si101": [8.0, 3.52, 8.86], "Si102": [7.07, 9.29, 11.37], "Si103": [0.84, 4.42, 0.93], "Si104": [4.27, 6.06, 7.24], "Si105": [4.78, 10.32, 1.49], "Si106": [3.4, 3.22, 11.27], "Si107": [2.08, 2.71, 3.21], "Si108": [3.43, 4.12, 5.36], "Si109": [5.3, 4.61, 9.61], "Si110": [2.92, 0.67, 0.92], "B111": [4.67, 6.93, 11.15]}}, "gap_in_hse06_ev": 4.62, "gap_in_r2scan_ev": 3.65, "levels": [{"charges": "+3/+2", "above_valence_edge_in_hse06_ev": 2.24, "below_conduction_edge_in_hse06_ev": 2.38, "above_valence_edge_in_r2scan_ev": 1.43}, {"charges": "+2/+1", "above_valence_edge_in_hse06_ev": 1.27, "below_conduction_edge_in_hse06_ev": 3.35, "above_valence_edge_in_r2scan_ev": 0.77}, {"charges": "+3/+1", "above_valence_edge_in_hse06_ev": 1.76, "below_conduction_edge_in_hse06_ev": 2.86, "above_valence_edge_in_r2scan_ev": 1.1}], "vertical_levels": [{"from_charge": "+2", "to_charge": "+3", "above_valence_edge_in_hse06_ev": -0.7, "below_conduction_edge_in_hse06_ev": 5.32, "notes_on_hse06": ["Here it lies within the valence band."]}, {"from_charge": "+2", "to_charge": "+1", "above_valence_edge_in_hse06_ev": 3.24, "below_conduction_edge_in_hse06_ev": 1.38}], "u_by_charge_in_hse06_ev": {"+2": -0.97}, "states_in_hse06": [{"charge": "+3", "unpaired_electrons": 0, "lowest_of_the_charges_tried_at_fermi_levels": "below 1.76 eV", "formation_energy_in_r2scan_ev": -2.65, "correction_included_in_hse06_ev": 1.1, "bonds_of_the_added_B": "O at 1.35, O at 1.37, O at 1.39 Å", "other_minima": [{"uncorrected_energy_over_this_in_hse06_ev": 0.17, "unpaired_electrons": 0}], "unpaired_electrons_tried_in_either_method": [0], "starts": {"HSE06": 2, "r²SCAN": 15}, "largest_force_ev_per_angstrom": 0.025, "relaxed_positions_of_atoms_that_moved_over_0.15_angstrom": {"Hf1": [6.22, 10.76, 4.79], "Hf6": [9.86, 2.01, 2.37], "Hf10": [4.54, 1.07, 3.96], "Hf11": [7.05, 8.51, 8.39], "N21": [6.2, 7.73, 6.52], "N22": [10.24, 0.05, 10.48], "N27": [3.65, 3.29, 3.84], "N29": [7.87, 9.61, 10.07], "N31": [3.76, 4.04, 9.9], "N34": [4.48, 7.81, 3.85], "O43": [8.31, 3.02, 3.11], "O45": [5.16, 6.78, 1.36], "O46": [7.13, 2.57, 0.7], "O47": [5.8, 5.56, 10.97], "O49": [6.38, 3.56, 9.37], "O52": [9.01, 0.28, 2.24], "O54": [3.99, 9.01, 1.37], "O55": [5.57, 2.17, 2.5], "O58": [4.11, 3.96, 1.13], "O66": [6.12, 4.44, 2.72], "O67": [1.98, 4.35, -0.13], "O71": [8.47, 9.49, 0.9], "O75": [7.32, -1.27, 7.95], "O80": [3.13, 3.04, 6.43], "O88": [6.33, 7.82, 11.35], "O90": [3.8, 11.51, 0.69], "Si91": [7.02, 3.11, 2.21], "Si94": [4.7, 3.65, 2.55], "Si96": [4.05, 7.63, 2.22], "B111": [5.72, 6.65, 11.78]}}, {"charge": "+2", "unpaired_electrons": 1, "carriers": "on or beside the defect", "formation_energy_in_r2scan_ev": -1.22, "correction_included_in_hse06_ev": 0.54, "bonds_of_the_added_B": "O at 1.31, O at 1.32, Hf at 2.94 Å", "atoms_with_most_spin": [{"atom": "B111", "spin": 0.53}, {"atom": "Hf11", "spin": 0.19, "from_the_added_atom_angstrom": 2.9, "bonds": "O at 1.95, O at 2.02, N at 2.18, N at 2.19, O at 2.37, B at 2.94 Å"}, {"atom": "O88", "spin": 0.1, "from_the_added_atom_angstrom": 1.3, "bonds": "B at 1.32, Si at 1.66 Å"}], "other_minima": [{"uncorrected_energy_over_this_in_hse06_ev": 0.39, "unpaired_electrons": 1}], "unpaired_electrons_tried_in_either_method": [1], "starts": {"HSE06": 2, "r²SCAN": 22}, "largest_force_ev_per_angstrom": 0.021, "relaxed_positions_of_atoms_that_moved_over_0.15_angstrom": {"Hf1": [6.1, 10.65, 4.73], "Hf6": [9.95, 2.02, 2.34], "Hf10": [4.66, 1.17, 3.78], "Hf11": [7.07, 8.49, 8.38], "Hf17": [5.89, 6.8, 4.75], "N21": [6.18, 7.76, 6.51], "N24": [4.68, 5.33, 5.65], "N27": [3.77, 3.42, 3.65], "N29": [7.9, 9.6, 10.05], "N34": [4.47, 8.13, 4.04], "N40": [0.76, 2.09, 3.89], "O42": [2.77, 5.26, 7.61], "O44": [2.35, 7.24, 2.09], "O45": [4.55, 6.03, 2.6], "O46": [7.17, 2.55, 0.53], "O47": [5.77, 5.68, 10.78], "O49": [6.42, 3.53, 9.34], "O52": [9.06, 0.31, 2.28], "O54": [4.36, 8.67, 1.42], "O55": [5.9, 1.71, 2.36], "O58": [4.31, 3.89, 0.99], "O60": [2.11, 1.16, 7.81], "O61": [5.24, 5.74, 8.33], "O65": [6.03, 0.9, 5.07], "O66": [6.25, 4.23, 2.65], "O69": [9.95, 1.72, 6.33], "O71": [8.57, 9.6, 0.89], "O80": [3.27, 3.03, 6.28], "O88": [6.59, 7.77, 11.64], "O89": [8.37, -0.29, 5.6], "Si91": [7.01, 2.9, 2.1], "Si94": [4.67, 4.41, 2.45], "Si96": [3.9, 7.58, 2.55], "Si97": [8.43, 10.37, 2.35], "Si102": [7.12, 9.34, 11.52], "Si108": [3.5, 4.2, 5.2], "B111": [6.31, 6.88, 10.71]}}, {"charge": "+1", "unpaired_electrons": 0, "carriers": "on or beside the defect", "lowest_of_the_charges_tried_at_fermi_levels": "above 1.76 eV", "formation_energy_in_r2scan_ev": -0.45, "correction_included_in_hse06_ev": 0.25, "bonds_of_the_added_B": "O at 1.34, O at 1.35, Si at 2.02 Å", "unpaired_electrons_tried_in_either_method": [0, 2], "starts": {"HSE06": 2, "r²SCAN": 28}, "largest_force_ev_per_angstrom": 0.039, "relaxed_positions_of_atoms_that_moved_over_0.15_angstrom": {"Hf11": [7.04, 8.5, 8.38], "Hf17": [5.84, 6.8, 4.69], "N21": [6.17, 7.73, 6.51], "N24": [4.51, 5.38, 5.48], "N29": [7.92, 9.57, 10.07], "N31": [3.8, 4.05, 9.74], "N34": [4.44, 8.2, 4.06], "N37": [3.5, 1.63, 11.35], "O45": [4.98, 6.33, 2.47], "O47": [5.88, 6.04, 10.17], "O49": [6.44, 3.53, 9.41], "O52": [9.07, 0.26, 2.17], "O56": [1.9, 4.89, 5.03], "O58": [4.64, 4.28, 0.74], "O61": [5.29, 5.48, 7.96], "O66": [6.83, 4.59, 1.98], "O69": [9.98, 1.73, 6.35], "O71": [8.57, 9.51, 0.9], "O80": [3.19, 3.11, 6.5], "O86": [1.82, -0.09, 0.12], "O88": [6.56, 7.73, 11.59], "Si94": [5.66, 5.43, 1.26], "Si96": [3.97, 7.66, 2.54], "Si102": [7.12, 9.26, 11.52], "Si104": [4.12, 6.01, 7.01], "Si106": [3.54, 3.35, 11.27], "Si108": [3.36, 4.14, 5.22], "Si109": [5.31, 4.68, 9.35], "B111": [6.09, 6.47, 11.42]}}]}